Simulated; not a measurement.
{"formula": "Hf3Ru4Al", "space_group": "R-3m", "property": "relaxed structure and formation energy", "method": {"name": "r²SCAN", "program": "dft", "known_error": "On alloys and other crystals with few anions or none in our tests, it missed measured formation enthalpies by 0.05 eV per atom and volumes by 1.5% on average. Its competing phases and elements may have used any of our builds. Put on one zero, their energies agreed within 0.13 meV per atom in nine of ten, but about one magnetic run in fifty ended in another state."}, "notes": ["A learned potential took the relaxation's first steps, and DFT finished it. No distortion of lower symmetry was looked for, except any that an order of spins or orbitals brings, so the crystal may be unstable against one.", "The values with spin–orbit coupling rest on a further run, with no atom moved. All the others leave it out.", "The hull is built from a list of measured and predicted phases of these elements, in the same method. Most of those were relaxed by a learned potential and then loosely by DFT, which in a few left the potential's cell as it was.", "In our tests the cohesive energies of 22 transition metals missed by 0.4 eV per atom on average, and a compound carries its elements' errors in proportion.", "The states at the Fermi level are averaged over about 0.1 eV.", "A label such as Hf1 counts that element's sites, in the structure's order.", "The formation energy is relative to hcp Hf, hcp Ru and fcc Al."], "caution": "Some of these results are doubtful; see the notes after them.", "values": {"formation_energy_eV_per_atom": -0.85, "energy_above_hull_meV_per_atom": 0, "cohesive_energy_eV_per_atom": 6.83, "band_gap_eV": 0.0, "states_at_fermi_level_per_eV_per_atom": 0.37, "unenhanced_sommerfeld_coefficient_mJ_per_K2_per_mol_of_atoms": 0.88, "density_g_per_cm3": 12.56, "volume_Å3_per_atom": 15.98, "magnetic_order": "none", "formation_energy_with_spin_orbit_eV_per_atom": -0.856, "band_gap_with_spin_orbit_eV": 0.0, "states_at_fermi_level_with_spin_orbit_per_eV_per_atom": 0.39, "dimensions_of_bonding": 3, "is_polar": false, "nearest_neighbours_Å": {"Hf–Ru": 2.65, "Ru–Al": 2.73}, "neighbours": {"Hf1": "8 Ru (2 at 2.73 and 6 at 2.76 Å) and 6 Hf at 3.23 Å", "Hf2": "8 Ru at 2.65 to 2.86 Å, 3 Al at 3.12 Å and 3 Hf at 3.23 Å", "Ru1": "5 Hf (1 at 2.65, 3 at 2.71 and 1 at 2.73 Å), 3 Al at 2.75 Å and 6 Ru (3 at 3.16 and 3 at 3.19 Å)", "Ru2": "1 Al at 2.73 Å, 7 Hf (3 at 2.76, 3 at 2.78 and 1 at 2.86 Å) and 6 Ru (3 at 3.16 and 3 at 3.19 Å)", "Al": "8 Ru (2 at 2.73 and 6 at 2.75 Å) and 6 Hf at 3.12 Å"}, "lowest_mixture_of_other_formulas": [{"formula": "Hf5Ru6Al", "space_group": "Immm", "share_of_atoms": 0.875, "formation_energy_eV_per_atom": -0.861, "structure_is_from": "Alexandria"}, {"formula": "HfRu6Al5", "space_group": "Immm", "share_of_atoms": 0.125, "formation_energy_eV_per_atom": -0.744, "structure_is_from": "Alexandria"}], "energy_above_that_mixture_meV_per_atom": -3}, "structure": {"cell": {"a": 4.491, "c": 21.956}, "sites": [["Hf", "3a", 0, 0, 0], ["Hf", "6c", 0, 0, 0.2454], ["Ru", "6c", 0, 0, 0.1245], ["Ru", "6c", 0, 0, 0.3758], ["Al", "3b", 0, 0, 0.5]], "relaxed_in": "r²SCAN", "before_relaxation": {"source": "a guess, made by putting other elements into another crystal's structure, and relaxing or resizing it with learned potentials", "space_group": "R-3m", "cell": {"a": 4.494, "c": 22.027}, "sites": [["Hf", "3a", 0, 0, 0], ["Hf", "6c", 0, 0, 0.2449], ["Ru", "6c", 0, 0, 0.1254], ["Ru", "6c", 0, 0, 0.3758], ["Al", "3b", 0, 0, 0.5]]}}, "notes_on_the_results": {"notes": ["Learned potentials relaxed some other structures of this formula and put them higher, and DFT didn't calculate them, so one may still be lower. The nearest is in space group Pmmm, and is estimated to lie about 10 meV per atom higher.", "The relaxed crystal is itself among the listed phases, one built by analogy with a form of Hf₃Ru₄In.", "No lower state came from starting with parallel spins."]}, "run_times": {"relaxation_and_ground_state": ["The learned potential PET-MAD, first guess at the structure, which DFT may not use (8 atoms): 20 s on 4 vCPUs (Intel Xeon).", "r²SCAN single point, 5 runs (8 atoms): from 9 s (256 k-points, light settings) to 21 s (864 k-points) on 4 vCPUs (AMD EPYC), summing to 69 s.", "r²SCAN relaxation (8 atoms, 338 k-points, 5 steps): 26 s on 4 vCPUs (AMD EPYC).", "r²SCAN relaxation (8 atoms, 864 k-points, 5 steps): 15 s on 16 vCPUs (AMD EPYC).", "r²SCAN single point with band energies (8 atoms, 392 k-points, bands at 180 k-points): 10 s on 16 vCPUs (AMD EPYC).", "r²SCAN single point with density of states (8 atoms, 196 k-points, 1,568-point k-mesh for the density of states): 21 s on 4 vCPUs (AMD EPYC).", "r²SCAN+SOC single point with density of states (8 atoms, 196 k-points, 1,568-point k-mesh for the density of states): 19 s on 16 vCPUs (AMD EPYC).", "Together these used 21 vCPU-minutes."]}}